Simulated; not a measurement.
{"formula": "MnP2O8", "space_group": "C2/c", "property": "altermagnetism and spin splitting", "method": {"name": "r²SCAN+U (U = 1.7 eV on Mn)", "program": "dft", "known_error": "Its classing of a given order agreed with a second analysis for all 137 antiferromagnets in our tests, so it is as sure as the calculated order and structure."}, "notes": ["These values belong to the calculated collinear order, which may well not be the real one, and another order would have others.", "The remaining notes are on the crystal's structure and ground state.", "In our tests on oxides, the gap in r²SCAN with a U missed measured ones by 0.5 eV on average, and was about as often too wide as too narrow.", "r²SCAN+U can choose the wrong magnetic order, or give one to a crystal that really has none."], "structure": {"cell": {"a": 8.866, "b": 4.782, "c": 13.484, "beta": 107.4}, "sites": [["Mn", "4a", 0, 0, 0], ["P", "8f", 0.126, 0.4638, 0.3907], ["O", "8f", 0.0275, 0.2004, 0.3862], ["O", "8f", 0.0865, 0.4229, 0.7725], ["O", "8f", 0.0929, 0.3147, 0.9608], ["O", "8f", 0.2, 0.1099, 0.5863]], "relaxed_in": "r²SCAN+U (U = 1.7 eV on Mn)", "starting_structure": "a calculated one from the Alexandria database"}, "values": {"is_altermagnet": false, "largest_spin_moment_within_a_sphere_μB": 2.54, "best_other_order_less_best_altermagnet_meV_per_magnetic_atom": -3.0}, "ground_state": {"method": "r²SCAN+U", "program": "dft", "energy_above_hull_meV_per_atom": 128, "magnetic_order": "antiferromagnetic"}, "notes_on_the_results": {"notes": ["In the calculated order, spins are opposed in all of the Mn–Mn pairs at 4.78 Å and in half at 5.04 Å. The real crystal's pattern can be another.", "It isn't an altermagnet, since a translation takes one spin's atoms to the other's, which makes the two spins' bands the same at every k-point. Of the orders that were searched, the best altermagnet lies 3 meV per Mn higher. That compares the best order of each sort on the structure and k-points of the search's rougher runs, and so leaves out what each gains by relaxing."]}}